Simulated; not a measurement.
{"material": "amorphous Ta₉₂Zr₈ oxide", "family": "amorphous high-κ oxides", "design": {"base": "Ta", "second": "Zr", "second_percent": 8, "third": null, "third_percent": 0, "fourth": null, "fourth_percent": 0, "nitrogen": 0}, "nominal_atomic_percent": {"O": 71.1, "Ta": 26.59, "Zr": 2.31}, "method": "One cell of this glass, which learned potentials quenched from the melt and DFT then relaxed. One cell's values scatter about the glass's. Springs kept the hot anions from pairing. So fast a quench leaves more disorder than a real glass has, and the composition may really crystallise or unmix. VASP then calculated the cells in r²SCAN+rVV10 at one k-point, without spin. A cell counts as relaxed if no force is over 0.15 eV/Å. A learned potential proposes how the ions follow a strain or a field, and directions in which it slides are pinned. That can leave one cell's modulus a fifth too high. The moduli are Voigt's averages, an upper bound. Neighbours are counted within 1.32 times the cation's usual distance to its three nearest anions, and their means are over the cations. The mean bond length averages each kind of bond's median. The formation energy is from the elements' crystals and molecules, whose runs had their own cutoff and k-meshes, with no correction. The electrons' responses are plain r²SCAN's. The spectrum is of independent electrons on a finer mesh, with the empty bands raised by HSE06's shift. Tauc's line is fitted where α is 30,000 to 200,000 per cm, and no gap is given where it ends well below the cells' lowest transitions. The index is at 633 nm, from ε∞ in a finite field, with that spectrum's dispersion.", "check_against_measurements": {"summary": "Against measurements on dense films and bulk glasses of oxides and oxynitrides, this method's mean error, and its root-mean-square error in a change, were: density 1% low and 5% (45 cases); Young's modulus 18% low and 21% (29 cases); index 1% high and 3% (34 cases); dielectric constant κ 3% low and 37% (76 cases); Tauc gap 13% low and 23% (31 cases, and 1 with no value). Over amorphous materials of all sorts, they were 1% high and 2% for 50 bond lengths, and 1% high and 13% for 53 coordination numbers. No formation energy or thermal conductivity was compared.", "properties": {"density": {"bar": "met", "least_change_taken_as_resolved": "12%"}, "Young's modulus": {"bar": "missed, with an error in a change of 21% (23% among films), against a bar of 11% and 64% for predicting no change", "least_change_taken_as_resolved": "26%"}, "refractive index": {"bar": "missed, with an error in a change of 4.1% among films, against a bar of 3.5% and 19% for predicting no change", "least_change_taken_as_resolved": "7%"}, "dielectric constant κ": {"bar": "missed, with an error in a change of 37% (45% among films), against a bar of 15% and 90% for predicting no change", "least_change_taken_as_resolved": "57%"}, "Tauc gap": {"bar": "missed, with an error in a change of 23%, against a bar of 9% and 39% for predicting no change", "least_change_taken_as_resolved": "26%"}, "mean bond length": {"bar": "missed, with an error in a change of 2.7% among films, against a bar of 2% and 22% for predicting no change", "least_change_taken_as_resolved": "4%"}, "mean coordination number": {"bar": "missed, with an error in a change of 13% (15% among films), against a bar of 10% and 69% for predicting no change", "least_change_taken_as_resolved": "17%"}}}, "atoms_in_the_cell": {"O": 69, "Ta": 26, "Zr": 2}, "density_g_per_cm3": 7.523, "youngs_modulus_gpa": 106.818, "mean_coordination": 5.75, "mean_bond_length_angstrom": 1.976, "formation_energy_ev_per_atom": -3.073, "static_dielectric_constant": 20.059, "refractive_index": 2.132, "tauc_gap_ev": 4.68, "bulk_modulus_gpa": 81.906, "shear_modulus_gpa": 41.64, "electronic_dielectric_constant": 4.357, "hse06_gap_between_levels_at_gamma_ev": 4.604, "failures": [], "structure_from_the_learned_potential": {"cubic_cell_side_angstrom": 11.025, "positions_angstrom": {"O": [[9.835, 4.213, 3.985], [4.682, 0.498, 4.196], [8.399, 8.861, 2.201], [0.181, 8.814, 4.483], [6.044, 7.453, 1.437], [3.522, 9.644, 8.062], [8.58, 1.312, 8.023], [4.868, 9.241, 2.55], [5.593, 2.495, 0.048], [4.262, 7.133, 7.549], [3.82, 8.541, 11.022], [0.231, 9.58, 2.009], [9.825, 2.067, 5.577], [9.544, 8.241, 8.401], [6.734, 9.754, 7.136], [1.695, 9.88, 10.048], [1.38, 2.634, 4.877], [0.298, 7.738, 10.81], [7.964, 5.815, 2.047], [8.003, 3.853, 6.858], [10.325, 2.487, 8.975], [2.436, 6.202, 9.265], [8.336, 1.378, 3.497], [2.892, 1.223, 9.744], [10.69, 5.097, 0.781], [6.193, 3.947, 2.07], [6.933, 10.104, 4.105], [10.954, 5.888, 9.012], [4.263, 0.087, 0.428], [7.914, 10.379, 9.218], [8.229, 1.566, 10.864], [4.184, 2.435, 6.658], [6.065, 1.095, 2.211], [3.376, 4.006, 4.655], [5.961, 2.893, 4.392], [6.753, 1.233, 6.125], [6.826, 7.742, 9.72], [1.557, 2.189, 7.715], [10.713, 10.692, 8.473], [6.153, 2.372, 8.347], [0.139, 1.118, 10.748], [5.655, 5.191, 5.065], [5.535, 5.106, 7.483], [2.437, 6.296, 0.834], [7.557, 4.536, 10.799], [1.325, 5.331, 3.317], [6.77, 7.361, 4.416], [10.988, 0.574, 3.837], [10.939, 4.236, 6.96], [8.945, 3.235, 1.899], [2.316, 9.966, 5.292], [2.336, 8.109, 2.887], [1.452, 3.845, 10.383], [2.542, 4.854, 7.082], [5.252, 5.908, 10.341], [10.418, 6.997, 2.627], [4.627, 8.319, 5.495], [8.772, 7.241, 0.155], [3.891, 3.724, 9.152], [7.237, 7.197, 7.04], [5.24, 0.19, 9.075], [2.538, 0.141, 2.631], [3.519, 3.362, 2.274], [2.144, 7.134, 5.631], [0.472, 2.712, 2.432], [10.759, 6.391, 5.566], [9.843, 9.871, 10.741], [4.363, 6.065, 2.793], [1.238, 8.229, 7.756]], "Ta": [[6.74, 8.554, 3.068], [7.074, 6.441, 0.213], [4.406, 0.045, 2.334], [3.598, 7.452, 1.677], [7.352, 3.029, 0.828], [0.193, 9.03, 9.129], [0.751, 7.066, 4.205], [9.639, 5.179, 2.35], [1.919, 3.582, 3.274], [4.698, 2.078, 9.578], [1.134, 10.237, 3.581], [4.895, 4.325, 3.37], [9.601, 2.99, 7.151], [6.828, 0.452, 7.921], [7.72, 8.547, 8.344], [3.03, 8.714, 6.459], [4.201, 5.613, 8.862], [0.949, 5.799, 10.573], [9.503, 0.693, 9.758], [5.671, 6.792, 6.129], [9.967, 2.265, 3.652], [3.524, 10.078, 9.963], [9.958, 8.562, 1.097], [2.513, 3.127, 6.378], [6.544, 0.971, 4.155], [1.186, 2.206, 9.62]], "Zr": [[0.884, 6.057, 7.24], [6.059, 3.408, 6.407]]}}, "structure_relaxed_by_dft": {"cubic_cell_side_angstrom": 10.976, "positions_angstrom": {"O": [[9.777, 4.126, 3.992], [4.753, 0.763, 3.963], [8.326, 8.848, 2.155], [0.227, 8.8, 4.452], [5.895, 7.401, 1.494], [3.461, 9.563, 8.016], [8.517, 1.265, 8.044], [4.928, 9.383, 2.439], [5.452, 2.76, 10.976], [4.225, 7.075, 7.489], [3.889, 8.645, 0.009], [0.242, 9.494, 1.956], [9.927, 1.858, 5.801], [9.516, 8.151, 8.389], [6.694, 9.616, 7.102], [1.681, 9.815, 10.027], [1.194, 2.732, 4.819], [0.292, 7.683, 10.749], [7.884, 5.887, 2.134], [7.952, 3.763, 6.81], [10.193, 2.512, 9.08], [2.373, 6.13, 9.144], [8.509, 1.472, 3.583], [2.8, 1.161, 9.61], [10.708, 5.109, 0.875], [6.162, 4.096, 2.054], [6.894, 10.155, 4.0], [10.863, 5.786, 9.027], [4.406, 0.386, 0.235], [7.832, 10.265, 9.191], [8.09, 1.477, 10.828], [4.115, 2.372, 6.669], [6.288, 1.344, 2.072], [3.362, 3.747, 4.593], [6.082, 2.973, 4.377], [6.74, 1.188, 6.063], [6.774, 7.589, 9.702], [1.409, 2.172, 7.682], [10.646, 10.668, 8.46], [6.107, 2.303, 8.324], [0.115, 1.072, 10.768], [5.492, 5.174, 5.103], [5.562, 5.075, 7.534], [2.468, 6.347, 0.786], [7.433, 4.507, 10.766], [1.367, 5.363, 3.326], [6.753, 7.357, 4.425], [0.195, 0.492, 3.813], [10.845, 4.23, 6.951], [8.814, 3.353, 1.72], [2.398, 9.9, 5.196], [2.435, 8.248, 2.806], [1.47, 3.797, 10.413], [2.506, 4.796, 6.971], [5.089, 5.887, 10.401], [10.33, 6.973, 2.642], [4.622, 8.288, 5.441], [8.72, 7.137, 0.163], [3.8, 3.664, 9.071], [7.273, 7.075, 7.024], [5.164, 0.142, 8.921], [2.636, 0.151, 2.427], [3.531, 3.41, 2.176], [2.091, 7.079, 5.587], [0.463, 2.716, 2.416], [10.594, 6.398, 5.621], [9.765, 9.787, 10.704], [4.253, 6.07, 2.873], [1.21, 8.187, 7.725]], "Ta": [[6.7, 8.527, 3.034], [7.003, 6.292, 0.271], [4.488, 0.216, 2.173], [3.676, 7.468, 1.636], [7.196, 2.854, 0.888], [0.181, 8.983, 9.118], [0.616, 7.005, 4.237], [9.509, 5.055, 2.352], [1.928, 3.614, 3.186], [4.636, 2.025, 9.555], [1.32, 10.048, 3.431], [4.877, 4.339, 3.347], [9.552, 2.949, 7.241], [6.788, 0.377, 7.858], [7.685, 8.418, 8.344], [3.013, 8.619, 6.401], [4.172, 5.548, 8.842], [0.962, 5.742, 10.561], [9.426, 0.611, 9.772], [5.674, 6.776, 6.11], [10.227, 2.167, 3.926], [3.503, 10.095, 9.854], [9.896, 8.412, 1.102], [2.432, 3.059, 6.347], [6.684, 1.082, 4.113], [1.117, 2.177, 9.622]], "Zr": [[0.851, 6.019, 7.273], [5.997, 3.384, 6.429]]}}, "run_times": ["melt and quench on the learned potential PET-MAD-S 1.6 (with VASP's single points, to correct its pressure), 6 runs (97 to 100 atoms): 4,914 to 7,905 s each on 4 vCPUs (AMD EPYC, Intel Xeon).", "r²SCAN+rVV10 relaxation in VASP, 6 runs (97 to 100 atoms): 550 to 2,264 s each on 16 vCPUs (AMD EPYC, Intel Xeon).", "r²SCAN response to a field in VASP, 4 runs (97 to 100 atoms): 1,869 to 3,613 s each on 16 vCPUs (AMD EPYC).", "r²SCAN+rVV10 force constants in VASP, 4 runs (97 to 100 atoms): 549 to 1,031 s each on 16 vCPUs (AMD EPYC).", "r²SCAN+rVV10 elastic constants in VASP, 5 runs (97 to 100 atoms): 1,117 to 1,429 s each on 16 vCPUs (AMD EPYC).", "HSE06 levels in VASP, 4 runs (97 to 100 atoms): 266 to 379 s each on 16 vCPUs (AMD EPYC, Intel Xeon).", "r²SCAN optical spectrum in VASP, 4 runs (97 to 100 atoms): 595 to 1,040 s each on 16 vCPUs (AMD EPYC, Intel Xeon).", "r²SCAN response to a field in VASP (again, by damped steps, as the Born charges had missed their sum rule) (97 atoms): 4,244 s on 16 vCPUs (AMD EPYC).", "r²SCAN+rVV10 elastic constants in VASP, with no result: 878 s on 16 vCPUs (AMD EPYC)."]}